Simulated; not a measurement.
{"formula": "Sc8Ga2Al", "space_group": "Immm", "property": "electric field gradients and quadrupole couplings", "method": {"name": "r²SCAN", "program": "dft", "known_error": "In our tests on 74 crystals, none a known magnet or with a U, 83 quadrupole couplings lay typically 10% from the measured ones, but small ones can be far off, and in four salts with nearly degenerate d orbitals Fe's Mössbauer splittings were mostly 1.6 to 3 times too large."}, "notes": ["The gradients are for atoms at rest. Vzz is the tensor's principal value of largest size. A coupling is the size of eQVzz/h, for the isotope's tabulated quadrupole moment Q (Stone, IAEA, INDC(NDS)-0833, 2021). A site's number counts its element's sites in the structure's order.", "The gradients are those of the magnetic state, whose order, uneven filling of the orbitals or slight distortion can give a site a gradient or an asymmetry that the structure's symmetry forbids. Where it makes a site's atoms differ, the largest is given. An NQR line leaves out the hyperfine field of that order, which would split it.", "The remaining notes are on the crystal's structure and ground state.", "r²SCAN can give a metal moments that are too large, or that the real one lacks, and can choose the wrong order."], "caution": "Some of these results are doubtful; see the notes after them.", "values": {"sites": {"Sc1": {"Vzz_1e21_V_per_m2": -2.33, "asymmetry": 0.15, "isotope": "45Sc", "quadrupole_coupling_size_MHz": 12.4, "highest_NQR_line_MHz": 2.65}, "Sc2": {"Vzz_1e21_V_per_m2": 0.98, "asymmetry": 0.24, "isotope": "45Sc", "quadrupole_coupling_size_MHz": 5.21, "highest_NQR_line_MHz": 1.11}, "Sc3": {"Vzz_1e21_V_per_m2": 2.31, "asymmetry": 0.15, "isotope": "45Sc", "quadrupole_coupling_size_MHz": 12.3, "highest_NQR_line_MHz": 2.63}, "Ga": {"Vzz_1e21_V_per_m2": 4.56, "asymmetry": 0.99, "isotope": "69Ga", "quadrupole_coupling_size_MHz": 18.8, "highest_NQR_line_MHz": 10.9}, "Al": {"Vzz_1e21_V_per_m2": -0.7, "asymmetry": 0.02, "Vzz_axis": "along c", "isotope": "27Al", "quadrupole_coupling_size_MHz": 2.48, "highest_NQR_line_MHz": 0.744}}}, "structure": {"cell": {"a": 4.589, "b": 7.482, "c": 13.867}, "sites": [["Sc", "4g", 0, 0.2987, 0], ["Sc", "4i", 0, 0, 0.1488], ["Sc", "8l", 0, 0.2166, 0.3444], ["Ga", "4j", 0.5, 0, 0.3063], ["Al", "2b", 0, 0.5, 0.5]], "relaxed_in": "r²SCAN", "starting_structure": "a calculated one from the Alexandria database"}, "ground_state": {"method": "r²SCAN", "program": "dft", "energy_above_hull_meV_per_atom": 75, "magnetic_order": "antiferromagnetic"}, "notes_on_the_results": {"notes": ["By Löwdin's projections, Al's p orbital along the axis of Vzz holds 1.00 electrons, and the two across it 0.99 each on average. These counts move charge from anions to cations, so they compare only between sites with like neighbours, and to about 0.03 electron. In our tests an imbalance of under 0.2 electron followed the gradient poorly.", "At Sc1, Sc2, Sc3 and Ga, a coarser mesh of k-points may change the gradient by up to a quarter, or by 0.04 × 10²¹ V/m² where it is small.", "Where the asymmetry is near 1, Vzz's sign and axis say little."]}, "run_times": {"this_property": ["r²SCAN single point with electric field gradients, 2 runs (22 atoms, spin-polarised): 2.3 min (210 k-points) and 3.8 min (440 k-points) on 16 vCPUs (Intel Xeon).", "r²SCAN single point (22 atoms, 216 k-points, spin-polarised): 4.2 min on 16 vCPUs (Intel Xeon).", "Together these used 2.7 vCPU-hours."]}}